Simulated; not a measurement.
{"formula": "ZrTi2Ta", "space_group": "P4/mmm", "property": "electric field gradients and quadrupole couplings", "method": {"name": "r²SCAN", "program": "dft", "known_error": "In our tests on 74 crystals, none a known magnet or with a U, 83 quadrupole couplings lay typically 10% from the measured ones, but small ones can be far off, and in four salts with nearly degenerate d orbitals Fe's Mössbauer splittings were mostly 1.6 to 3 times too large."}, "notes": ["The gradients are for atoms at rest. Vzz is the tensor's principal value of largest size. A coupling is the size of eQVzz/h, for the isotope's tabulated quadrupole moment Q (Stone, IAEA, INDC(NDS)-0833, 2021).", "Spin–orbit coupling is left out, which can move the gradients at and beside Ta. In our tests it moved some heavy elements' by next to nothing, and Bi's in Bi₂Se₃ by over half.", "The gradients are those of the magnetic state, whose order, uneven filling of the orbitals or slight distortion can give a site a gradient or an asymmetry that the structure's symmetry forbids. Where it makes a site's atoms differ, the largest is given. An NQR line leaves out the hyperfine field of that order, which would split it.", "The remaining notes are on the crystal's structure and ground state.", "r²SCAN can give a metal moments that are too large, or that the real one lacks, and can choose the wrong order."], "caution": "Some of these results are doubtful; see the notes after them.", "structure": {"cell": {"a": 3.375, "c": 6.761}, "sites": [["Zr", "1a", 0, 0, 0], ["Ti", "2h", 0.5, 0.5, 0.277], ["Ta", "1b", 0, 0, 0.5]], "relaxed_in": "r²SCAN", "starting_structure": "a calculated one from the Alexandria database"}, "values": {"sites": {"Zr": {"Vzz_1e21_V_per_m2": -5.51, "asymmetry": 0.0, "isotope": "91Zr", "quadrupole_coupling_size_MHz": 23.4, "highest_NQR_line_MHz": 7.03}, "Ti": {"Vzz_1e21_V_per_m2": 0.81, "asymmetry": 0.0, "Vzz_axis": "along c (towards a neighbouring Ti)", "isotope": "49Ti", "quadrupole_coupling_size_MHz": 4.85, "highest_NQR_line_MHz": 1.04}, "Ta": {"Vzz_1e21_V_per_m2": 14.4, "asymmetry": 0.0, "isotope": "181Ta", "quadrupole_coupling_size_MHz": 1104, "highest_NQR_line_MHz": 237}}}, "ground_state": {"method": "r²SCAN", "program": "dft", "energy_above_hull_meV_per_atom": 57, "magnetic_order": "antiferromagnetic"}, "notes_on_the_results": {"notes": ["At Zr and Ta, a coarser mesh of k-points may change the gradient by up to a quarter, or by 0.04 × 10²¹ V/m² where it is small."]}, "run_times": {"this_property": ["r²SCAN single point with electric field gradients, 2 runs (8 atoms, spin-polarised): 20 s (1,210 k-points) and 31 s (2,592 k-points) on 16 vCPUs (AMD EPYC)."]}}